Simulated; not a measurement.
{"formula": "SrCu2Zn4", "space_group": "I4/mmm", "property": "plasma frequency and Fermi velocity", "method": {"name": "r²SCAN", "program": "The DFT code and BoltzTraP2 26.3.1", "known_error": "In our tests on 28 metals, its plasma frequencies missed the measured ones by 13% in the median and were mostly too high, most of all in the magnets Fe and FeSn, at 1.7 and 2.6 times the measured."}, "notes": ["BoltzTraP2 interpolated the bands from 196 irreducible k-points. The sums over the Fermi surface are at 300 K, without spin–orbit coupling. The plasma frequency is Drude's, unscreened. All electrons are taken to have one mean free path λ, which isn't calculated. Correlations that make electrons heavier are left out."], "values": {"plasma_frequency_eV": 5.31, "rms_fermi_velocity_1e5_m_per_s": 7.68, "resistivity_times_mean_free_path_1e-16_ohm_m2": 14.0, "lowest_plasma_frequency_eV": 5.22, "highest_plasma_frequency_eV": 5.48, "resistivity_times_mean_free_path_along_best_axis_1e-16_ohm_m2": 13.9, "resistivity_times_mean_free_path_along_worst_axis_1e-16_ohm_m2": 14.0}, "structure": {"cell": {"a": 6.651, "c": 5.111}, "sites": [["Sr", "2a", 0, 0, 0], ["Cu", "4d", 0, 0.5, 0.25], ["Zn", "8h", 0.3094, 0.3094, 0]], "relaxed_in": "r²SCAN", "starting_structure": "a calculated one from the Alexandria database"}, "ground_state": {"method": "r²SCAN", "program": "dft", "energy_above_hull_meV_per_atom": 104, "magnetic_order": "none"}, "notes_on_the_results": {"notes": ["The plasma frequency is 5.22 eV in the ab plane and 5.48 along c, with a root mean square of 5.31. On their own k-mesh, these sums have 0.30 states per eV and atom at the Fermi level.", "The resistivity times λ is 14.0 × 10⁻¹⁶ Ω m² in the ab plane and 13.9 along c, with a harmonic mean of 14.0."]}, "run_times": {"this_property": ["r²SCAN single point with band energies, 2 runs (7 atoms, 360 k-points): 21 s (bands at 75 k-points) and 32 s (bands at 196 k-points) on 4 vCPUs (Intel Xeon).", "r²SCAN single point with band energies (7 atoms, 360 k-points, bands at 320 k-points): 7 s on 16 vCPUs (AMD EPYC).", "BoltzTraP2, band interpolation and Boltzmann transport, 2 runs (7 atoms, 4 bands): 9 s (196 irreducible k-points) and 10 s (75 irreducible k-points) on 4 vCPUs (AMD EPYC).", "Together these used 6.7 vCPU-minutes."]}}